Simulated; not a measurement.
{"formula": "AgFe2Br8", "space_group": "C2/m", "property": "magnetic ground state among collinear orders", "method": {"name": "r²SCAN+U+rVV10 (U = 2.5 eV on Fe)", "program": "dft", "known_error": "On oxides and halides with a U in our tests, it told rightly whether a magnet has a net moment or is an antiferromagnet in 158 of 184, missed measured ordered moments by 0.3 μB on average, and gave an order to 10 of 11 that really have none. Its competing phases and elements may have used any of our builds. Put on one zero, their energies agreed within 0.13 meV per atom in nine of ten, but about one magnetic run in fifty ended in another state."}, "notes": ["The moments are spins alone, and a site's is that within a sphere whose radius is about 0.4 of its atom's shortest bond.", "A label such as Br2 counts that element's sites, in the structure's order.", "In our tests on five chlorides and bromides, the gap in r²SCAN with a U was up to 1.5 eV too narrow."], "caution": "Some of these results are doubtful; see the notes after them.", "structure": {"cell": {"a": 13.185, "b": 7.931, "c": 6.402, "beta": 97.17}, "sites": [["Ag", "2a", 0, 0, 0], ["Fe", "4i", 0.1769, 0, 0.6324], ["Br", "4i", 0.1695, 0, 0.2556], ["Br", "4i", 0.3497, 0, 0.74], ["Br", "8j", 0.0936, 0.2374, 0.7546]], "relaxed_in": "r²SCAN+U+rVV10 (U = 2.5 eV on Fe)", "starting_structure": "a calculated one from the Open Quantum Materials Database"}, "values": {"magnetic_order": "antiferromagnetic", "kind_of_order_is_decided_in_this_method": true, "net_moment_μB_per_formula_unit": 0.0, "site_moments_μB": {"Ag": [0.23, -0.23], "Fe": [3.83, -3.83], "Br2": [0.15, -0.15], "Br3": [0.1, -0.1]}, "list_of_orders": [{"order": "the ground state's order (spins opposed in none of the Fe–Fe pairs at 4.76 Å, all at 4.80 Å and none at 6.40 Å)", "energy_meV_per_magnetic_atom": -7.1}, {"order": "spins opposed in none of the Fe–Fe pairs at 4.76 Å, half at 4.80 Å and none at 6.40 Å", "energy_meV_per_magnetic_atom": -4.6}, {"order": "parallel spins", "energy_meV_per_magnetic_atom": 0}, {"order": "spins opposed in all of the Fe–Fe pairs at 4.76 Å, half at 4.80 Å and all at 6.40 Å", "energy_meV_per_magnetic_atom": 29}]}, "ground_state": {"method": "r²SCAN+U+rVV10", "program": "dft", "energy_above_hull_meV_per_atom": 65}, "notes_on_the_results": {"notes": ["By their coarse meshes of k-points, the list's energies can be several meV off.", "The crystal's relaxation moved far from the starting structure.", "Spins are parallel out to 4.76 Å, and opposed in all of the Fe–Fe pairs at 4.81 Å and in all at 6.27 Å. The spins form alternating (010) layers, 4.0 Å apart.", "This is the lowest state found from 21 collinear starts. The list's distances and energies, per Fe, are from rougher runs with fewer k-points, on the structure relaxed from parallel spins. With the two compared states relaxed and with the full k-points, this state lies 8.1 meV per Fe below parallel spins. The list leaves out further states, from +29 up.", "The electrons with a U may settle in several states, and this is the lowest that a search found in this cell."]}}